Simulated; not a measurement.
{"series": "Loss of L from Zr(NMe2)4L as a neutral molecule, in the gas", "what_changes": "the ligand L", "about": "These values are gathered from the members' own records, and the series may have further members that aren't given here. A pair of members is compared in the methods that have both. The methods disagree on it if two put it in opposite orders, each by more than any stated margin, and it's otherwise too close to tell if one is within that margin. Signs are counted likewise. A percentage is null where the mean size is within the margin. Agreement between methods doesn't show that they're right.", "quantities": [{"quantity": "the reaction's enthalpy at 298 K, in kJ/mol", "methods_and_checks": ["Single points, in Gaussian bases, on PBE0-D3(BJ) structures, with shared vibrational and spin–orbit terms. CCSD(T) is in a triple-zeta basis, with MP2's correction to quadruple zeta. A member may never have been made. The check that follows covers only the members that are marked as within it. On 25 measured binding enthalpies of neutral ligands (mostly CO on transition metals, and amines and ethers on group 13), ωB97M-V is off by a mean of 13 kJ/mol (12%), and misses the marks that were set beforehand."], "members": [{"member": "Zr(NMe2)4(C2H4) (L = C2H4, ethylene)", "note": "In the lowest form found, C2H4 is only loosely held, over 1.3 times the sum of the covalent radii from the centre.", "ωB97M-V": 12.9, "PBE0-D3(BJ)": 13.5, "r²SCAN-D4": 11.5, "ωB97M(2)": 11.4, "CCSD(T)": 13.0}, {"member": "Zr(NMe2)4(CO) (L = CO, carbonyl)", "ωB97M-V": 10.9, "PBE0-D3(BJ)": 19.5, "r²SCAN-D4": 24.7, "ωB97M(2)": 12.3, "CCSD(T)": 11.0}, {"member": "Zr(NMe2)4(PH3) (L = PH3, phosphine)", "ωB97M-V": 16.7, "PBE0-D3(BJ)": 21.4, "r²SCAN-D4": 16.1, "ωB97M(2)": 17.3, "CCSD(T)": 17.4}, {"member": "Zr(NMe2)4(PMe3) (L = PMe3, trimethylphosphine)", "ωB97M-V": 49.7, "PBE0-D3(BJ)": 54.0, "r²SCAN-D4": 45.7, "ωB97M(2)": 49.1}, {"member": "Zr(NMe2)4(AsH3) (L = AsH3, arsine)", "note": "In the lowest form found, AsH3 is only loosely held, over 1.3 times the sum of the covalent radii from the centre.", "ωB97M-V": 14.7, "PBE0-D3(BJ)": 16.0, "r²SCAN-D4": 11.3, "ωB97M(2)": 13.0, "CCSD(T)": 15.4}, {"member": "Zr(NMe2)4(NH3) (L = NH3, ammine)", "ωB97M-V": 44.1, "PBE0-D3(BJ)": 40.6, "r²SCAN-D4": 40.0, "ωB97M(2)": 41.9, "CCSD(T)": 43.1}, {"member": "Zr(NMe2)4(NH2Me) (L = NH2Me, methylamine)", "ωB97M-V": 56.6, "PBE0-D3(BJ)": 51.3, "r²SCAN-D4": 50.2, "ωB97M(2)": 54.6, "CCSD(T)": 56.9}, {"member": "Zr(NMe2)4(NHMe2) (L = NHMe2, dimethylamine)", "ωB97M-V": 62.8, "PBE0-D3(BJ)": 55.4, "r²SCAN-D4": 53.5, "ωB97M(2)": 60.7}, {"member": "Zr(NMe2)4(py) (L = py, pyridine)", "ωB97M-V": 60.5, "PBE0-D3(BJ)": 56.2, "r²SCAN-D4": 55.2, "ωB97M(2)": 60.5}, {"member": "Zr(NMe2)4(NCMe) (L = NCMe, acetonitrile)", "ωB97M-V": 29.0, "PBE0-D3(BJ)": 26.9, "r²SCAN-D4": 27.9, "ωB97M(2)": 28.8, "CCSD(T)": 29.0}, {"member": "Zr(NMe2)4(OH2) (L = OH2, aqua)", "ωB97M-V": 31.9, "PBE0-D3(BJ)": 28.0, "r²SCAN-D4": 30.7, "ωB97M(2)": 29.8, "CCSD(T)": 30.3}, {"member": "Zr(NMe2)4(OMe2) (L = OMe2, dimethyl ether)", "ωB97M-V": 47.6, "PBE0-D3(BJ)": 37.7, "r²SCAN-D4": 40.2, "ωB97M(2)": 45.1, "CCSD(T)": 48.1}, {"member": "Zr(NMe2)4(thf) (L = thf, tetrahydrofuran)", "ωB97M-V": 57.2, "PBE0-D3(BJ)": 46.6, "r²SCAN-D4": 47.9, "ωB97M(2)": 54.2}, {"member": "Zr(NMe2)4(SMe2) (L = SMe2, dimethyl sulfide)", "ωB97M-V": 42.5, "PBE0-D3(BJ)": 41.1, "r²SCAN-D4": 36.1, "ωB97M(2)": 41.6, "CCSD(T)": 42.8}], "agreement": {"margin": 4.0, "all methods": {"on_each_member's_sign": {"agree": 14, "disagree": 0}, "on_each_pair's_order": {"agree": 70, "disagree": 3, "too_close_to_tell": 18}}, "PBE0-D3(BJ) against ωB97M-V": {"on_each_member's_sign": {"agree": 14, "disagree": 0}, "on_each_pair's_order": {"agree": 72, "disagree": 1, "too_close_to_tell": 18}, "mean_difference": -2.06, "mean_absolute_difference_as_percent_of_the_mean_size": 12.6, "mean_absolute_difference_in_changes_between_members_as_percent_of_their_mean_size": 29.6}, "r²SCAN-D4 against ωB97M-V": {"on_each_member's_sign": {"agree": 14, "disagree": 0}, "on_each_pair's_order": {"agree": 74, "disagree": 1, "too_close_to_tell": 16}, "mean_difference": -3.29, "mean_absolute_difference_as_percent_of_the_mean_size": 13.7, "mean_absolute_difference_in_changes_between_members_as_percent_of_their_mean_size": 25.8}, "ωB97M(2) against ωB97M-V": {"on_each_member's_sign": {"agree": 14, "disagree": 0}, "on_each_pair's_order": {"agree": 77, "disagree": 0, "too_close_to_tell": 14}, "mean_difference": -1.2, "mean_absolute_difference_as_percent_of_the_mean_size": 3.9, "mean_absolute_difference_in_changes_between_members_as_percent_of_their_mean_size": 6.7}, "CCSD(T) against ωB97M-V": {"on_each_member's_sign": {"agree": 10, "disagree": 0}, "on_each_pair's_order": {"agree": 37, "disagree": 0, "too_close_to_tell": 8}, "mean_difference": 0.01, "mean_absolute_difference_as_percent_of_the_mean_size": 1.7, "mean_absolute_difference_in_changes_between_members_as_percent_of_their_mean_size": 4.1}}}, {"quantity": "the length of the bond that breaks, in Å", "methods_and_checks": ["Relaxed in PBE0-D3(BJ), in the DFT code. On 33 measured gas-phase bond lengths, PBE0-D3(BJ) is off by a mean of 0.009 Å (0.5%), and passes the marks that were set beforehand."], "members": [{"member": "Zr(NMe2)4(CO) (L = CO, carbonyl)", "PBE0-D3(BJ)": 2.59}, {"member": "Zr(NMe2)4(PH3) (L = PH3, phosphine)", "PBE0-D3(BJ)": 3.021}, {"member": "Zr(NMe2)4(PMe3) (L = PMe3, trimethylphosphine)", "PBE0-D3(BJ)": 2.94}, {"member": "Zr(NMe2)4(NH3) (L = NH3, ammine)", "PBE0-D3(BJ)": 2.551}, {"member": "Zr(NMe2)4(NH2Me) (L = NH2Me, methylamine)", "PBE0-D3(BJ)": 2.534}, {"member": "Zr(NMe2)4(NHMe2) (L = NHMe2, dimethylamine)", "PBE0-D3(BJ)": 2.559}, {"member": "Zr(NMe2)4(py) (L = py, pyridine)", "PBE0-D3(BJ)": 2.539}, {"member": "Zr(NMe2)4(NCMe) (L = NCMe, acetonitrile)", "PBE0-D3(BJ)": 2.524}, {"member": "Zr(NMe2)4(OH2) (L = OH2, aqua)", "PBE0-D3(BJ)": 2.587}, {"member": "Zr(NMe2)4(OMe2) (L = OMe2, dimethyl ether)", "PBE0-D3(BJ)": 2.528}, {"member": "Zr(NMe2)4(thf) (L = thf, tetrahydrofuran)", "PBE0-D3(BJ)": 2.491}, {"member": "Zr(NMe2)4(SMe2) (L = SMe2, dimethyl sulfide)", "PBE0-D3(BJ)": 2.95}]}]}